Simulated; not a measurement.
{"material": "Hf0.5Zr0.5O2 with Sm on 18.8% of the cation sites and compensating vacancies on 4.69% of the O sites, stress-free", "wanted": "its permittivity, stiffness and piezoelectric constants", "series": ["Hf0.5Zr0.5O2 with 6 X on cation sites and 3 anion vacancies, in a cell of 32 formula units, stress-free: the element X changes", "Hf0.5Zr0.5O2 with 2n Sm on cation sites and n anion vacancies, in a cell of 32 formula units, stress-free: the number n changes", "Fluorite oxides with 6 Sm on cation sites and 3 anion vacancies, in a cell of 32 formula units, stress-free: the host changes"], "method": "Plane-wave PAW DFT in our DFT code, at 0 K, in a neutral periodic cell of 32 formula units, Hf13Zr13Sm6O61, with a smooth cutoff centred at 570 eV (510 in HSE06). Structures were searched with the learned potential PET-MAD, and relaxed on the forces of r²SCAN+rVV10. The cations are in one fixed quasi-random arrangement. Vacancies and guest anions are on the lowest sites that a search of each stress-free phase found. The search for the tetragonal phase leans against forms in which Hf and Zr lose their eighth bond, so such a form can lie lower. The cell's edges are relaxed and its angles held, but for the monoclinic one. The 4f shell of Sm is held in the core. Values in r²SCAN, PBEsol, LDA and HSE06 are each relaxed again in that functional, on its own lattice. Gaps are between the last filled and the first empty level on four k-points that include Γ, after a search for lower electronic states. Optical permittivities and Born charges are by perturbation theory, on k-points that our DFT code refines. The ions' harmonic response, the stiffness and the Berry phases are by finite differences on the k-point (¼, ¼, ¼), and in HSE06 on those four points.", "definitions": "Permittivities are relative and at fixed strain, stiffnesses are at fixed field, and piezoelectric constants are the proper ones. All are those of one domain, with no part from moving walls, hopping defects or a change of phase. Axes 1, 2 and 3 are x, y and z, which lie along or near each cell's a, b and c. In the polar phase a is the long axis, and c points along the polarisation as counted from the fluorite structure. The tetragonal phase has a cell like the fluorite's, and its fourfold axis is that of its largest shift, which is usually a. d33f is along c, with the plane across it clamped. A mean is a third of the trace. The effective polar frequency is that at which one vibration with all the Born charges' strength would give the ions' part of the permittivity. The shifts are means along axis 3, for a field or a strain along it, and linearity is tested only there. Coordinations are Hoppe's effective ones.", "known_errors": ["Mean errors of r²SCAN+rVV10 against measurements at room temperature, with marks that were set beforehand: monoclinic and polar fluorites' static permittivity, 17% on 4 values (mark 25%); bulk yttria-stabilised zirconia's static permittivity, 21% on 4 values (mark 20%) and 44% on 1 change with doping, which misses; doped tetragonal and cubic films' static permittivity, 41% on 6 values (mark 25%), which misses; yttria-stabilised zirconia's optical permittivity, 9% on 1 value (mark 10%).", "For HfO2 and its alloys alone, the sizes were off by these amounts: static permittivity −31 to +145% (8 values).", "For ZrO2 and its alloys alone, the sizes were off by these amounts: static permittivity −11 to +27% (6 values); optical permittivity +9% (1 value).", "Laboratories differ by up to about half on these permittivities. Stiffnesses, piezoelectric constants, strained films and uncompensated vacancies weren't checked against measurements.", "Against denser k-meshes, in one or two doped cells, the semilocal permittivities, stiffnesses and e33 moved by 0.2% at most, and the shears' e by under 2%, but the one k-point splits tetragonal HfO2's two equal principal values by up to 6%.", "In 16 polar cells VASP, along our DFT code's patterns of shifts, differed on average by 2.9% in the ions' part of ε33, 3.7% in e33 and 0.6% in C33.", "In 3 doped hafnias, the standard deviation between two or three quasi-random arrangements was 0 to 2% in the monoclinic phase's mean static permittivity, 1 to 5% in the polar one's, 18 to 39% in the tetragonal one's and 7 to 43% in e33.", "In 5 doped zirconias, the standard deviation between two or three quasi-random arrangements was 0 to 1% in the monoclinic phase's mean static permittivity, 1 to 10% in the polar one's, 2 to 7% in the tetragonal one's and 3 to 32% in e33."], "doubts": ["Some of these results are doubtful; see the notes after them."], "phases": {"polar orthorhombic (Pca2₁)": {"mean_static_permittivity": {"r²SCAN+rVV10": 26.8, "r²SCAN": 26.2, "PBEsol": 27.2, "HSE06": 24.9}, "static_permittivity_11_22_33": {"r²SCAN+rVV10": [21.4, 25.1, 33.9], "r²SCAN": [21.9, 25.6, 31.2], "PBEsol": [22.6, 26.4, 32.8], "HSE06": [21.2, 24.4, 29.0]}, "mean_optical_permittivity": {"r²SCAN+rVV10": 4.72, "r²SCAN": 4.69, "PBEsol": 5.12, "HSE06": 4.38}, "e33_C_per_m2": {"r²SCAN+rVV10": -0.62, "r²SCAN": -0.6, "PBEsol": -0.57, "HSE06": -0.53}, "e31_C_per_m2": {"r²SCAN+rVV10": 0.64, "r²SCAN": -0.04, "PBEsol": 0.44, "HSE06": -0.26}, "e32_C_per_m2": {"r²SCAN+rVV10": -0.4, "r²SCAN": -0.51, "PBEsol": -0.39, "HSE06": -0.47}, "e15_C_per_m2": {"r²SCAN+rVV10": 0.11, "r²SCAN": 0.03, "PBEsol": 0.1, "HSE06": -0.03}, "e24_C_per_m2": {"r²SCAN+rVV10": 0.68, "r²SCAN": 0.64, "PBEsol": 0.68, "HSE06": 0.58}, "d33_pm_per_V": {"r²SCAN+rVV10": -2.3, "r²SCAN": -1.5, "PBEsol": -2.1, "HSE06": -1.1}, "d31_pm_per_V": {"r²SCAN+rVV10": 4.4, "r²SCAN": 1.4, "PBEsol": 3.5, "HSE06": 0.2}, "d32_pm_per_V": {"r²SCAN+rVV10": -2.0, "r²SCAN": -1.4, "PBEsol": -1.7, "HSE06": -1.0}, "d15_pm_per_V": {"r²SCAN+rVV10": 1.6, "r²SCAN": 0.4, "PBEsol": 1.5, "HSE06": -0.7}, "d24_pm_per_V": {"r²SCAN+rVV10": 12.1, "r²SCAN": 10.9, "PBEsol": 12.3, "HSE06": 9.5}, "d33f_pm_per_V": {"r²SCAN+rVV10": -1.7, "r²SCAN": -1.65, "PBEsol": -1.6, "HSE06": -1.39}, "C11_C22_C33_GPa": {"r²SCAN+rVV10": [310, 364, 350], "r²SCAN": [305, 357, 351], "PBEsol": [304, 352, 341], "HSE06": [303, 362, 359]}, "C23_C13_C12_GPa": {"r²SCAN+rVV10": [132, 108, 133], "r²SCAN": [129, 105, 127], "PBEsol": [130, 109, 131], "HSE06": [128, 101, 122]}, "C44_C55_C66_GPa": {"r²SCAN+rVV10": [61, 64, 77], "r²SCAN": [62, 62, 76], "PBEsol": [58, 62, 75], "HSE06": [64, 61, 76]}, "Hill_bulk_and_shear_moduli_GPa": {"r²SCAN+rVV10": [195, 81], "r²SCAN": [191, 80], "PBEsol": [192, 78], "HSE06": [190, 82]}, "gap_eV": {"r²SCAN+rVV10": 4.22, "r²SCAN": 4.26, "PBEsol": 3.75, "HSE06": 5.36}, "lattice_constants_A": {"r²SCAN+rVV10": [5.265, 5.153, 5.163], "r²SCAN": [5.284, 5.164, 5.177], "PBEsol": [5.255, 5.143, 5.154], "HSE06": [5.277, 5.157, 5.171]}, "no_value": {"LDA": "It distorted past our own limits for counting it as that phase, or changed its variant. It ended 0.33 Å rms from the pure polar phase, with 5 atoms over 0.7 Å from its sites, and 35% of the way to the antipolar phase."}, "what_explains_them_in_r²SCAN+rVV10": {"volume_per_cation_site_A3": 35.02, "density_g_per_cm3": 7.978, "by_element": {"Sm": {"coordination": 6.7, "bond_A": 2.339, "bader_charge_e": 2.2, "mean_born_charge_e": 4.07, "shift_against_O_pm_per_MV_per_cm": 1.94, "shift_against_O_pm_per_percent_of_strain": -1.33}, "Hf": {"coordination": 6.5, "bond_A": 2.125, "bader_charge_e": 2.72, "mean_born_charge_e": 5.15, "shift_against_O_pm_per_MV_per_cm": 1.27, "shift_against_O_pm_per_percent_of_strain": -0.47}, "Zr": {"coordination": 6.3, "bond_A": 2.136, "bader_charge_e": 2.67, "mean_born_charge_e": 5.24, "shift_against_O_pm_per_MV_per_cm": 1.44, "shift_against_O_pm_per_percent_of_strain": -0.39}, "O": {"coordination": 3.3, "bond_A": 2.152, "bader_charge_e": -1.36, "mean_born_charge_e": -2.62}}, "largest_shear_stress_that_the_held_shape_leaves_GPa": 0.8, "anions'_mean_polar_shift_A": 0.187, "vacancies'_and_guest_anions'_sites": [{"what": "anion vacancy", "bonded_sites": ["Sm", "Zr", "Zr"], "nearest_dopant_A": 2.2, "nearest_vacancy_A": 2.7}, {"what": "anion vacancy", "bonded_sites": ["Hf", "Hf", "Sm"], "nearest_dopant_A": 2.2, "nearest_vacancy_A": 2.9}, {"what": "anion vacancy", "bonded_sites": ["Sm", "Sm", "Zr"], "nearest_dopant_A": 2.1, "nearest_vacancy_A": 2.7}], "effective_polar_frequency_per_cm": 262, "ions'_part_of_the_permittivity_33": {"linear": 29.2, "between fields of ±1 MV/cm": 30.8}, "with_the_ions_clamped": {"e33_C_per_m2": 0.4, "C33_GPa": 410}, "ions'_part_of_e33_C_per_m2": {"linear": -1.02, "between strains of ±0.5%": -1.02}}}, "tetragonal (P4₂/nmc)": {"mean_static_permittivity": {"r²SCAN+rVV10": 29.0, "r²SCAN": 32.6, "PBEsol": 29.7, "LDA": 26.7, "HSE06": 30.9}, "static_permittivity's_principal_values": {"r²SCAN+rVV10": [25.7, 28.0, 33.2], "r²SCAN": [27.7, 33.1, 37.1], "PBEsol": [27.6, 29.3, 32.4], "LDA": [25.1, 27.2, 27.9], "HSE06": [26.5, 31.6, 34.6]}, "mean_optical_permittivity": {"r²SCAN+rVV10": 4.78, "r²SCAN": 4.75, "PBEsol": 5.2, "LDA": 5.2, "HSE06": 4.44}, "Hill_bulk_and_shear_moduli_GPa": {"r²SCAN+rVV10": [210, 86]}, "gap_eV": {"r²SCAN+rVV10": 4.14, "r²SCAN": 4.27, "PBEsol": 3.65, "LDA": 3.62, "HSE06": 5.49}, "lattice_constants_A": {"r²SCAN+rVV10": [5.163, 5.158, 5.156], "r²SCAN": [5.19, 5.165, 5.175], "PBEsol": [5.15, 5.148, 5.146], "LDA": [5.107, 5.106, 5.103], "HSE06": [5.18, 5.157, 5.167]}, "share_of_Hf_and_Zr_with_eight_bonds_of_those_that_vacancies_allow": {"r²SCAN+rVV10": 0.31, "r²SCAN": 0.43, "PBEsol": 0.31, "LDA": 0.31, "HSE06": 0.43}, "note": "In r²SCAN+rVV10 it's nearer to the cubic phase than to the tetragonal one.", "what_explains_them_in_r²SCAN+rVV10": {"volume_per_cation_site_A3": 34.33, "density_g_per_cm3": 8.139, "by_element": {"Sm": {"coordination": 7.4, "bond_A": 2.382, "bader_charge_e": 2.22, "mean_born_charge_e": 4.08, "shift_against_O_pm_per_MV_per_cm": 0.81}, "Hf": {"coordination": 6.7, "bond_A": 2.131, "bader_charge_e": 2.72, "mean_born_charge_e": 5.25, "shift_against_O_pm_per_MV_per_cm": 0.94}, "Zr": {"coordination": 6.7, "bond_A": 2.158, "bader_charge_e": 2.69, "mean_born_charge_e": 5.36, "shift_against_O_pm_per_MV_per_cm": 0.93}, "O": {"coordination": 3.4, "bond_A": 2.169, "bader_charge_e": -1.37, "mean_born_charge_e": -2.66}}, "largest_shear_stress_that_the_held_shape_leaves_GPa": 0.6, "anions'_mean_tetragonal_shift_along_a_b_c_A": [0.01, 0.04, 0.07], "vacancies'_and_guest_anions'_sites": [{"what": "anion vacancy", "bonded_sites": ["Sm", "Zr", "Zr", "Zr"], "nearest_dopant_A": 2.2, "nearest_vacancy_A": 3.6}, {"what": "anion vacancy", "bonded_sites": ["Hf", "Hf", "Zr", "Zr"], "nearest_dopant_A": 4.3, "nearest_vacancy_A": 5.8}, {"what": "anion vacancy", "bonded_sites": ["Hf", "Hf", "Sm", "Zr"], "nearest_dopant_A": 2.2, "nearest_vacancy_A": 3.6}], "effective_polar_frequency_per_cm": 256, "ions'_part_of_the_permittivity_33": {"linear": 23.4, "between fields of ±1 MV/cm": 23.4}}}, "monoclinic (P2₁/c)": {"mean_static_permittivity": {"r²SCAN+rVV10": 18.3, "r²SCAN": 18.8, "PBEsol": 19.1, "LDA": 18.0, "HSE06": 18.1}, "static_permittivity's_principal_values": {"r²SCAN+rVV10": [16.2, 19.0, 19.9], "r²SCAN": [16.5, 19.5, 20.4], "PBEsol": [16.8, 19.7, 20.8], "LDA": [15.9, 18.6, 19.6], "HSE06": [16.0, 18.6, 19.5]}, "mean_optical_permittivity": {"r²SCAN+rVV10": 4.57, "r²SCAN": 4.54, "PBEsol": 4.94, "LDA": 4.96, "HSE06": 4.24}, "Hill_bulk_and_shear_moduli_GPa": {"r²SCAN+rVV10": [180, 81]}, "gap_eV": {"r²SCAN+rVV10": 4.17, "r²SCAN": 4.2, "PBEsol": 3.71, "LDA": 3.67, "HSE06": 5.34}, "lattice_constants_A": {"r²SCAN+rVV10": [5.348, 5.212, 5.233], "r²SCAN": [5.37, 5.229, 5.245], "PBEsol": [5.341, 5.207, 5.229], "LDA": [5.29, 5.165, 5.188], "HSE06": [5.367, 5.23, 5.237]}, "what_explains_them_in_r²SCAN+rVV10": {"angles_deg": [90.0, 90.0, 98.2], "volume_per_cation_site_A3": 36.09, "density_g_per_cm3": 7.741, "by_element": {"Sm": {"coordination": 6.6, "bond_A": 2.335, "bader_charge_e": 2.19, "mean_born_charge_e": 4.0, "shift_against_O_pm_per_MV_per_cm": 0.62}, "Hf": {"coordination": 6.5, "bond_A": 2.129, "bader_charge_e": 2.72, "mean_born_charge_e": 5.14, "shift_against_O_pm_per_MV_per_cm": 0.58}, "Zr": {"coordination": 6.2, "bond_A": 2.124, "bader_charge_e": 2.66, "mean_born_charge_e": 5.13, "shift_against_O_pm_per_MV_per_cm": 0.57}, "O": {"coordination": 3.3, "bond_A": 2.15, "bader_charge_e": -1.36, "mean_born_charge_e": -2.58}}, "largest_shear_stress_that_the_held_shape_leaves_GPa": 0.8, "vacancies'_and_guest_anions'_sites": [{"what": "anion vacancy", "bonded_sites": ["Hf", "Sm", "Sm"], "nearest_dopant_A": 2.1, "nearest_vacancy_A": 5.6}, {"what": "anion vacancy", "bonded_sites": ["Zr", "Zr", "Zr"], "nearest_dopant_A": 3.8, "nearest_vacancy_A": 5.2}, {"what": "anion vacancy", "bonded_sites": ["Hf", "Zr", "Zr"], "nearest_dopant_A": 3.6, "nearest_vacancy_A": 5.2}], "effective_polar_frequency_per_cm": 327, "ions'_part_of_the_permittivity_33": {"linear": 14.3, "between fields of ±1 MV/cm": 14.3}}}}, "changes": {"from": "Hf0.5Zr0.5O2, stress-free", "the polar phase's mean static permittivity": {"r²SCAN+rVV10": 3.9, "r²SCAN": 2.6, "PBEsol": 3.0, "HSE06": 2.2, "methods_agree_on_the_sign": "yes"}, "the polar phase's e33, in C/m²": {"r²SCAN+rVV10": 0.9, "r²SCAN": 0.77, "PBEsol": 0.87, "HSE06": 0.82, "methods_agree_on_the_sign": "yes"}, "the polar phase's d33 with its plane clamped, in pm/V": {"r²SCAN+rVV10": 2.18, "r²SCAN": 1.83, "PBEsol": 2.22, "HSE06": 1.93, "methods_agree_on_the_sign": "yes"}, "the tetragonal phase's mean static permittivity": {"r²SCAN+rVV10": -31.2, "r²SCAN": -44.7, "PBEsol": -33.7, "LDA": -19.5, "HSE06": -32.0, "methods_agree_on_the_sign": "yes"}, "the monoclinic phase's mean static permittivity": {"r²SCAN+rVV10": -0.2, "r²SCAN": 0.0, "PBEsol": -0.3, "LDA": -0.5, "HSE06": 0.0, "methods_agree_on_the_sign": "too close to tell"}}, "r²SCAN+rVV10_structure_of_the_polar_phase": {"cell_A": [[10.53, 0.0, 0.0], [0.0, 10.306, 0.0], [0.0, 0.0, 10.326]], "fractional_positions": {"Sm": "0.9902 0.9954 0.9994; 0.7665 0.4918 0.7493; 0.5040 0.7577 0.7384; 0.4921 0.4976 0.5016; 0.5055 0.2511 0.2459; 0.2670 0.4906 0.7607", "Hf": "0.9836 0.9941 0.4979; 0.0144 0.7536 0.2673; 0.9873 0.4702 0.4961; 0.0170 0.2512 0.7495; 0.7339 0.7714 0.4894; 0.7307 0.2499 0.5069; 0.5151 0.7580 0.2413; 0.4880 0.4872 0.0052; 0.5137 0.2561 0.7549; 0.2647 0.9911 0.2486; 0.2276 0.7583 0.0017; 0.2476 0.7697 0.4933; 0.2387 0.2582 0.0044", "Zr": "0.0042 0.7648 0.7522; 0.0025 0.4898 0.9974; 0.0163 0.2543 0.2461; 0.7619 0.9953 0.7418; 0.7649 0.9969 0.2515; 0.7412 0.7699 0.0046; 0.7569 0.4792 0.2687; 0.7361 0.2621 0.9972; 0.4849 0.9896 0.9958; 0.4861 0.9987 0.4978; 0.2627 0.9922 0.7488; 0.2565 0.4965 0.2474; 0.2381 0.2574 0.4997", "O": "0.8611 0.8519 0.8604; 0.8816 0.8540 0.6133; 0.8673 0.8615 0.3704; 0.8780 0.8342 0.1286; 0.9066 0.6011 0.3586; 0.8408 0.6054 0.9416; 0.8823 0.3451 0.8796; 0.8822 0.3483 0.6193; 0.8672 0.3493 0.3801; 0.8876 0.3897 0.1332; 0.9282 0.0877 0.8030; 0.8193 0.0862 0.5665; 0.9369 0.0896 0.3255; 0.8183 0.1076 0.0920; 0.6253 0.8806 0.8791; 0.6358 0.8962 0.6122; 0.6127 0.8803 0.3737; 0.6322 0.8986 0.1281; 0.6556 0.6374 0.6108; 0.6646 0.6464 0.3371; 0.5921 0.6520 0.0740; 0.6165 0.3842 0.8834; 0.6328 0.3709 0.6319; 0.6305 0.3830 0.3791; 0.6413 0.3972 0.1247; 0.6838 0.1550 0.8215; 0.5679 0.1506 0.5808; 0.6797 0.1387 0.3428; 0.5711 0.1537 0.0533; 0.3535 0.8516 0.8760; 0.3793 0.8742 0.6128; 0.3642 0.8466 0.3634; 0.3863 0.8545 0.1193; 0.4605 0.5742 0.8328; 0.3321 0.6272 0.5934; 0.4163 0.6011 0.3015; 0.3184 0.5956 0.0570; 0.3769 0.3374 0.8837; 0.3812 0.3442 0.6275; 0.3514 0.3690 0.3755; 0.3737 0.3686 0.1219; 0.4326 0.0779 0.8165; 0.3136 0.0927 0.5722; 0.4238 0.0736 0.3282; 0.3215 0.0919 0.0791; 0.1221 0.8836 0.8679; 0.1271 0.8621 0.6237; 0.1182 0.8944 0.3773; 0.1372 0.8747 0.1347; 0.1192 0.6370 0.8666; 0.9549 0.6014 0.6454; 0.1559 0.6413 0.3730; 0.0688 0.6352 0.1209; 0.1162 0.3760 0.8796; 0.1287 0.3864 0.6159; 0.1097 0.3876 0.3668; 0.1383 0.3916 0.1219; 0.1781 0.1488 0.8314; 0.0718 0.1464 0.5786; 0.1834 0.1554 0.3220; 0.0762 0.1681 0.0817"}}, "notes_on_the_results": {"doubts": ["In every method the polar cell lies 31 to 33% of the way from the pure phase to the antipolar phase, so its piezoelectric constants can be far from an undistorted one's.", "Of two searches for the stress-free polar phase, before any neutral vacancy was added, the less distorted cell was kept, which lay 33% of the way to another phase or variant. The other, at 38%, was 26 meV per formula unit lower in r²SCAN+rVV10.", "In every method the tetragonal cell has distorted with the cell's own period, and only 31 to 43% of the Hf and Zr that could have eight bonds keep them. That can halve its permittivity."]}, "run_times": ["one phase's search with PET-MAD, and its r²SCAN+rVV10 relaxations in our DFT code, 6 runs (93 atoms): 1,269 to 6,431 s each on 8 vCPUs (AMD EPYC).", "r²SCAN+rVV10 relaxations and responses to fields and strains, for 3 phases, in our DFT code (93 atoms): 3,577 s on 16 vCPUs (AMD EPYC).", "the phases relaxed again in r²SCAN, in our DFT code, with steps from PET-MAD (93 atoms): 457 s on 8 vCPUs (AMD EPYC).", "r²SCAN relaxations and responses to fields and strains, for 3 phases, in our DFT code (93 atoms): 2,009 s on 16 vCPUs (AMD EPYC).", "the phases relaxed again in PBEsol, in our DFT code, with steps from PET-MAD (93 atoms): 222 s on 8 vCPUs (AMD EPYC).", "PBEsol relaxations and responses to fields and strains, for 3 phases, in our DFT code (93 atoms): 1,344 s on 16 vCPUs (AMD EPYC).", "the phases relaxed again in LDA, in our DFT code, with steps from PET-MAD (93 atoms): 286 s on 8 vCPUs (AMD EPYC).", "LDA relaxations and responses to fields and strains, for 2 phases, in our DFT code (93 atoms): 673 s on 16 vCPUs (AMD EPYC).", "HSE06 relaxations and responses to fields and strains, for 3 phases, in our DFT code (93 atoms): 472 s on one H200."]}